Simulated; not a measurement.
{"formula": "K2PdS8O26", "space_group": "P-1", "property": "effective masses", "method": {"name": "r²SCAN without spin–orbit coupling or phonons, as the bare bands' conductivity masses, averaged over each edge's carriers at 300 K", "program": "The DFT code and BoltzTraP2 26.3.1"}, "notes": ["A carrier's mass is the harmonic mean over directions.", "The distance to the next band is the least at one k-point, among the states within 0.1 eV of the edge.", "A density-of-states mass gives the effective density of states at 300 K, and can lie under the conductivity mass where a band isn't parabolic.", "Values are capped at 50 mₑ. A heavier mass is only rough, and the interpolation's noise can make it far too light.", "Coordinates of k are in the reciprocal axes of the conventional cell.", "The remaining notes are on the crystal's structure and ground state.", "In our tests on compounds of Rh, Ir, Pd, Pt or Au with oxygen or a halogen, the gap in r²SCAN was typically 30 to 50% narrower than HSE06's, which may itself be too wide."], "caution": "Some of these results are doubtful; see the notes after them.", "structure": {"cell": {"a": 7.427, "b": 8.743, "c": 8.993, "alpha": 79.04, "beta": 90.18, "gamma": 71.87}, "sites": [["K", "2i", 0.3737, 0.7329, 0.6461], ["Pd", "1a", 0, 0, 0], ["S", "2i", 0.1292, 0.6838, 0.2725], ["S", "2i", 0.1706, 0.1741, 0.2048], ["S", "2i", 0.2784, 0.2205, 0.6884], ["S", "2i", 0.3752, 0.3071, 0.9675], ["O", "2i", 0.0207, 0.7535, 0.7623], ["O", "2i", 0.083, 0.3573, 0.6822], ["O", "2i", 0.089, 0.7616, 0.1097], ["O", "2i", 0.149, 0.7863, 0.373], ["O", "2i", 0.1937, 0.3291, 0.0588], ["O", "2i", 0.2041, 0.0348, 0.1252], ["O", "2i", 0.2538, 0.5194, 0.2939], ["O", "2i", 0.2574, 0.071, 0.6653], ["O", "2i", 0.3219, 0.1457, 0.3146], ["O", "2i", 0.3547, 0.46, 0.87], ["O", "2i", 0.3505, 0.1766, 0.8672], ["O", "2i", 0.4009, 0.2956, 0.605], ["O", "2i", 0.4578, 0.7813, 0.9375]], "relaxed_in": "r²SCAN", "starting_structure": "a calculated one from the Materials Project"}, "values": {"electron_mass_mₑ": "over 50", "electron_masses_by_direction_mₑ": {"along b": 43, "at 2° from the normal to the ab plane": "over 50", "at 2° from the normal to the bc plane": "over 50"}, "electron_density_of_states_mass_mₑ": 20, "effective_density_of_conduction_states_at_300_K_per_cm3": 2.3e+21, "conduction_bottom_at": "zone-boundary point k = (0.5, 0.5, 0.5)", "distance_to_the_next_conduction_band_eV": 2.68, "hole_mass_mₑ": "over 50", "hole_masses_by_direction_mₑ": {"at 18° from b": "over 50", "at 8° from c": "over 50", "at 3° from the normal to the bc plane": "over 50"}, "hole_density_of_states_mass_mₑ": 26, "effective_density_of_valence_states_at_300_K_per_cm3": 3.4e+21, "valence_top_at": "zone-boundary point k = (0.5, 0.5, 0.5)", "distance_to_the_next_valence_band_eV": 0.39}, "ground_state": {"method": "r²SCAN", "program": "dft", "energy_above_hull_meV_per_atom": 0, "magnetic_order": "none"}, "notes_on_the_results": {"notes": ["Electrons, whose edge lies at the zone-boundary point k = (0.5, 0.5, 0.5): 42.6 mₑ along b, 4700 at 2° from the normal to the ab plane and 22000 at 2° from the normal to the bc plane, with a harmonic mean of 130. Their density-of-states mass, with all bands and valleys, is 20.4 mₑ. At the edge's own wavevector, the next band lies 3.51 eV higher. Among the states within 0.1 eV of the edge, that vertical distance falls to about 2.68 eV.", "Holes, whose edge lies at the zone-boundary point k = (0.5, 0.5, 0.5): 1900 mₑ at 18° from b, 5500 at 8° from c and 23000 at 3° from the normal to the bc plane, with a harmonic mean of 4000. Their density-of-states mass, with all bands and valleys, is 26.4 mₑ. At the edge's own wavevector, the next band lies 0.40 eV lower. Among the states within 0.1 eV of the edge, that vertical distance falls to about 0.39 eV.", "The gap of these bands, 2.07 eV, is well under HSE06's with spin–orbit coupling, 3.77, so their edges may be other states than the real ones, or have other shapes.", "The remaining notes are on the crystal's structure and ground state.", "The crystal's relaxation moved far from the starting structure."], "on_the_method": {"known_error": "We have no test on bands as narrow as its electrons' and holes', whose masses depend strongly on the functional, and whose real carriers often hop as small polarons."}}, "run_times": {"this_property": ["r²SCAN single point with band energies, 5 runs (37 atoms, 18 k-points): from 7 s (bands at 1 k-point) to 55 s (bands at 320 k-points) on 16 vCPUs (AMD EPYC), summing to 2.7 min.", "BoltzTraP2, band interpolation and Boltzmann transport (37 atoms, 4 bands, 58 irreducible k-points): 2 s on 4 vCPUs (AMD EPYC).", "Together these used 43 vCPU-minutes."]}}